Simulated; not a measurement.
{"formula": "ZnInF5", "space_group": "C2/c", "property": "lattice thermal conductivity", "of": {"temperature_K": 600}, "method": {"name": "the phonons' Boltzmann equation with three-phonon, four-phonon and isotope scattering, and wave-like tunnelling between branches, on forces from r²SCAN", "program": "The DFT code, phono3py 4.13 and FourPhonon 1.3, with our own scripts for the force constants", "known_error": "In our tests near 300 K, some in PBEsol, crystals that were too anharmonic for this method or had imaginary modes came out at 0.3 to 4 times the measured value."}, "notes": ["The crystal is taken as perfectly ordered, and any mixing of its elements on one kind of site, as in a solid solution, would usually lower the conductivity, and greatly if their masses differ widely.", "An element's sites are numbered in the order in which the structure lists them.", "Wavevectors q are in the reciprocal axes of the conventional cell.", "The remaining notes are on the crystal's structure and ground state.", "The gap of a halide in r²SCAN is typically 25 to 35% too narrow, by our tests."], "caution": "Some of these results are doubtful; see the notes after them.", "values": {"conductivity_W_per_m_K": null}, "structure": {"cell": {"a": 8.703, "b": 6.498, "c": 7.307, "beta": 114.04}, "sites": [["Zn", "4a", 0, 0, 0], ["In", "4e", 0, 0.4495, 0.25], ["F", "4e", 0, 0.1174, 0.25], ["F", "8f", 0.0166, 0.3145, 0.9617], ["F", "8f", 0.2463, 0.043, 0.6337]], "relaxed_in": "r²SCAN", "starting_structure": "a calculated one from the Alexandria database"}, "ground_state": {"method": "r²SCAN", "program": "dft", "energy_above_hull_meV_per_atom": 33, "magnetic_order": "none"}, "notes_on_the_results": {"notes": ["The conductivity isn't settled, since at 600 K the calculated widths of its phonons are on average 22.4% of their frequencies, counting none as over 100%, and we trust this perturbation theory only up to 8%. Without four-phonon scattering, whose calculated rates are unsure once they are so high, the mean width would be 13.6%. The fitted force constants give no imaginary phonon.", "The solution itself came to 1.21 W/(m K), as a mean over directions. That and the figures below may be far off, and count as no values. In our tests, crystals that were too anharmonic mostly came out at 0.4 to 0.9 times their measured conductivities, but CuI at 4 times. The force constants were fitted to the forces in 100 randomly displaced supercells, with Born charges found by perturbation theory with r²SCAN.", "By direction, the solution came to 1.47 W/(m K) along a, 1.02 along b and 1.05 along c, and its principal values are 1.02, 1.05 and 1.58. The lowest lies along b.", "The heat capacity is 2.95 MJ/(m³ K). In displacements as large as classical thermal motion's, the cubic forces are 29% of the harmonic ones. The strongest bonds set that figure, which says little of a loosely held atom. Over all the modes, most of which carry little heat, the phonons' widths are on average 22.4% of their frequencies, and would be 13.6% without four-phonon scattering. Four-phonon collisions make 39% of the scattering of those that carry the heat.", "Half of the heat is carried by phonons below 68 cm⁻¹, and nine tenths below 274, in a spectrum that reaches 639 and whose widest gap runs from 517 to 550. Half is carried by free paths of over 0.88 nm, in modes that hold 2.6% of the heat capacity. Half is carried by phonons that are faster than 2.3 km/s, and half by those that live longer than 0.34 ps. These medians follow whichever modes still carry the heat, so more scattering can raise them.", "By frequency, in steps of 50 cm⁻¹ from zero, the shares of the heat are 36, 29, 11, 6, 6, 4, 0, 3 and 2%, with 3% above 450. By branch, counted from the lowest at each wavevector, the first 6 carry 22, 20, 12, 5, 4 and 2%, and the other 36 together 35%.", "These are the 8 modes with the largest shares of the heat on this mesh of 630 wavevectors, each with its number of equivalent wavevectors, its frequency, speed and lifetime, and their joint share: branch 2 at q = (0, 0, 1/7), ×2, 25 cm⁻¹, 5.6 km/s, 3.4 ps, 3.1%; branch 2 at q = (0, 1/9, 1/7), ×4, 27 cm⁻¹, 5.3 km/s, 1.7 ps, 2.2%; branch 1 at q = (1/5, 1/9, −2/7), ×4, 31 cm⁻¹, 3.4 km/s, 3.0 ps, 1.4%; branch 1 at q = (0, 1/9, 0), ×2, 11 cm⁻¹, 2.0 km/s, 15 ps, 1.3%; branch 1 at q = (1/5, 0, 0), ×2, 15 cm⁻¹, 1.8 km/s, 12 ps, 1.3%; branch 2 at q = (1/5, 0, −1/7), ×2, 35 cm⁻¹, 4.1 km/s, 2.4 ps, 1.2%; branch 1 at q = (0, 1/9, 1/7), ×4, 23 cm⁻¹, 2.5 km/s, 4.3 ps, 1.2%; branch 2 at q = (1/5, 0, 0), ×2, 16 cm⁻¹, 1.9 km/s, 10 ps, 1.2%. The modes nearest Γ also stand for the longer waves that the mesh misses, so their shares, and those of the lowest frequencies, depend on the mesh. The four-phonon rates are sampled at random, so the lifetime and share of a mode that is scattered mostly that way can be far off.", "It would be 33% higher without four-phonon scattering, the same with one isotope of each element, and the same by relaxation times, which treat every collision as resisting the flow. Tunnelling between modes gives 63% of it, or 0.77 W/(m K), which is left out of the shares of the heat above. Our own correction for the longest sound waves, which phono3py's mesh samples poorly, gives 3% of the conductivity. In grains of 100 nm, whose walls scatter every phonon, it is 1.19 W/(m K), or 98% as much. That includes 0.77 W/(m K) of tunnelling, which was calculated again with the walls' scattering added to the modes' widths. Of the heat in those grains, tunnelling aside, half is carried below 71 cm⁻¹ and nine tenths below 278, and the lowest three branches carry 52%. With tunnelling, the conductivity within such a grain is 1.44 W/(m K) along a, 1.01 along b and 1.03 along c. Tunnelling isn't calculated again for the mean values without four-phonon scattering and with one isotope of each element, but is held at 0.77 W/(m K).", "By the fitted force constants, the lowest optical mode at Γ is 40 cm⁻¹, with 99% of its kinetic energy on F (56% on F3 and 38% on F2); and the lowest mode of the waves that double the cell, at q = (1/2, 1/2, 0), is 22 cm⁻¹, with 99% of its kinetic energy on F (56% on F3 and 24% on F1). Under 40 cm⁻¹ the fit can be off by tens of cm⁻¹, and can hide a weak instability. A mode can be low because its atoms are heavy, so these shares needn't show which atom is held most loosely.", "At 600 K its phonons are strongly damped. Heat then also shifts their frequencies, which is left out, and can change the value by a third or more.", "In its harmonic spectrum, by frozen waves, a mode at Γ or on the zone's boundary is too soft, beside the calculation's noise, to be sure of its frequency or that it's real."]}, "run_times": {"this_property": ["Drawing of randomly displaced supercells: 2 s on 4 vCPUs (Intel Xeon).", "r²SCAN single point, 28 runs: from 13 s (42 atoms, 4 k-points) to 39 s (42 atoms, 9 k-points) on 4 vCPUs (Intel Xeon), summing to 12 min.", "r²SCAN single point, 76 runs: from 6 s (56 atoms, 2×2×2 k-mesh) to 39 s (70 atoms, 12 k-points) on 16 vCPUs, summing to 15 min.", "r²SCAN DFPT permittivity and Born charges with their ground state (14 atoms, 60 k-points, further k-points of its own for the field's response): 17 s on 16 vCPUs (Intel Xeon).", "phono3py and FourPhonon, phonon Boltzmann transport with three-phonon scattering and randomly sampled four-phonon processes, after a fit of force constants to given forces (14 atoms, 630 three-phonon q-points): 7.7 min on 16 vCPUs (AMD EPYC).", "Together these used 7.0 vCPU-hours."]}}